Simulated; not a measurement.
{"formula": "CuGa0.625B0.375Se2", "space_group": "I-42d", "property": "random alloy", "of": {"alloy": "CuGa1-xBxSe2", "x": 0.375}, "method": {"name": "r²SCAN on a special quasirandom cell of 96 atoms, at 0 K and without the entropy of mixing; the gap is HSE06's without spin–orbit coupling, self-consistent on one k-point, plus what a dense mesh adds in the end members, and with degenerate band edges averaged", "program": "The DFT code, and icet 4.0 for the arrangement", "known_error": "In our tests on 14 alloys of tetrahedral semiconductors, the gap (with spin–orbit coupling, where that was calculated) was on average 0.2 eV narrower than the measured one (mostly at low temperature); and outside the nitrides the bowing was on average 0.1 eV off, and usually too small."}, "notes": ["The gap with spin–orbit coupling is HSE06's, less the 0.03 eV that the coupling takes from the end members' gaps in r²SCAN, in proportion.", "The distances are means over each shared site's 4 nearest atoms."], "structure": {"cell": {"a": 5.48, "c": 10.591}, "sites": [["Cu", "4a", 0, 0, 0], [{"Ga": 0.625, "B": 0.375}, "4b", 0, 0, 0.5], ["Se", "8d", 0.2649, 0.25, 0.125]], "relaxed_in": "r²SCAN", "starting_structure": "one between the relaxed CuGaSe2 and CuBSe2, both begun in the structure of CuGaSe2, which is a measured one from the Crystallography Open Database"}, "values": {"band_gap_eV": 1.8, "band_gap_with_spin_orbit_eV": 1.77, "gap_type": "direct", "valence_top_at": "Γ", "conduction_bottom_at": "Γ", "bowing_at_this_x_eV": 1.0, "end_members_gaps_in_this_structure_eV": {"CuGaSe2": 1.35, "CuBSe2": 2.39}, "mixing_energy_meV_per_atom": 23.2, "interaction_parameter_eV_per_shared_site": 0.397, "formation_energy_eV_per_atom": -0.406, "density_g_per_cm3": 5.62, "volume_Å3_per_atom": 19.88, "volume_above_vegards_law_percent": 0.0, "mean_nearest_neighbour_distances_Å": {"Ga–Se": 2.42, "B–Se": 2.12}}, "ground_state": {"method": "r²SCAN", "program": "dft", "energy_above_hull_meV_per_atom": 43}, "notes_on_the_results": {"notes": ["Two conduction states at Γ cross in this series. One is zinc blende's s-like state, which is the lower of the two in CuGaSe2. The cations' order folds the other to Γ from zinc blende's zone boundary, and it's the lower in CuBSe2, whose least gap needn't be at Γ. This cell's edge is the s-like one, by an unfolding of its semilocal levels onto zinc blende, with the shift that HSE06 gives them in the end members. The bowing is taken between the end members' HSE06 gaps to that same state, which are 1.35 eV in CuGaSe2 and 3.17 in CuBSe2.", "Among measured and predicted phases the hull is of Cu2GaSe3 (Cc), CuGaSe2 (I-42d) and BSe (C2/m), and lies 20 meV per atom below the end members in this structure, from which the mixing energy is taken.", "The structure is the supercell's average, in CuGaSe2's symmetry, and the atoms lie up to 0.39 Å from its sites. A learned potential took the relaxation's first steps, and DFT finished it.", "The formation energy is relative to fcc Cu, α-Ga, α-rhombohedral B and trigonal Se."]}, "run_times": {"this_property": ["r²SCAN single point, 3 runs (8 atoms): from 16 s (75 k-points, spin-polarised) to 24 s (256 k-points) on 4 vCPUs (Intel Xeon), summing to 56 s.", "r²SCAN relaxation (8 atoms, 5×5×5 k-mesh, 5 steps): 35 s on 4 vCPUs (Intel Xeon).", "r²SCAN single point with band energies, 2 runs (8 atoms, 147 k-points): 11 s (bands at 3 k-points) and 34 s (bands at 90 k-points) on 4 vCPUs.", "The learned potential PET-MAD, first guess at the structure, which DFT may not use (8 atoms): 9 s on 4 vCPUs (AMD EPYC).", "r²SCAN single point, 5 runs (8 atoms): from 10 s (96 k-points) to 14 s (288 k-points) on 4 vCPUs, summing to 61 s.", "r²SCAN relaxation, 2 runs (8 atoms, 75 k-points): 10 s (5 steps) and 10 s (6 steps) on 4 vCPUs (Intel Xeon).", "r²SCAN relaxation (96 atoms, 2×2×2 k-mesh, 4 steps): 70 s on 16 vCPUs (AMD EPYC).", "r²SCAN single point with band energies, 4 runs (8 atoms): from 7 s (75 k-points, bands at 3 k-points) to 15 s (75 k-points, bands at 61 k-points) on 4 vCPUs (Intel Xeon), summing to 36 s.", "r²SCAN single point with band energies (96 atoms, 1 k-point, bands at 1 k-point): 13 s on 16 vCPUs (AMD EPYC).", "The learned potential PET-MAD, relaxations of the shaken end members, with the choice of their supercell (96 atoms): 48 s on 4 vCPUs (AMD EPYC).", "HSE06 single point with band energies, 4 runs (8 atoms, bands at 3 k-points): from 9 s (75 k-points) to 17 s (12 k-points) on 16 vCPUs, summing to 57 s.", "icet and the learned potential PET-MAD, search for a special quasirandom structure, and its relaxation to start DFT from (96 atoms): 72 s on 4 vCPUs (AMD EPYC).", "r²SCAN+SOC single point with band energies, 2 runs (8 atoms, 12 k-points, bands at 3 k-points): 15 to 20 s each on 4 vCPUs (Intel Xeon).", "HSE06 single point with unfolded bands (96 atoms, 1 k-point, bands at 1 k-point): 21 min on 32 vCPUs (Intel Xeon).", "HSE06 single point with unfolded bands, 2 runs (8 atoms, 12 k-points, bands at 2 k-points): 66 to 84 s each on 16 vCPUs (Intel Xeon).", "r²SCAN single point with unfolded bands, 3 runs (bands at 2 k-points): from 2 s (8 atoms, 12 k-points) to 2.3 min (96 atoms, 1 k-point) on 16 vCPUs (Intel Xeon), summing to 2.7 min.", "Together these used 14 vCPU-hours.", "Its runs, timed or not, include those on its pure end members."]}}